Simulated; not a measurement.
{"formula": "InSiSe3", "space_group": "C2/m", "property": "point defect", "of": {"defect": "In vacancy"}, "method": {"name": "r²SCAN+rVV10 supercell at one k-point, searched from several starting structures in PBEsol, corrected for its size, and set against HSE06's band edges", "program": "VASP 6.6.1, with our DFT code for the band edges and the permittivity, and pydefect 0.10.1 for the correction"}, "notes": ["Charges from +3 to −1 were calculated, in a supercell of 50 atoms whose images lie 10.4 Å apart. There, at one mean-value k-point, away from Γ, VASP relaxed 16 defect structures with PBEsol, and then, with r²SCAN+rVV10, the best at each charge that the defect held. A relaxation stops, often at its first step in the second functional, once it is predicted to gain under 4 meV more in the first or 8 meV in the second, and that gain is counted. One that runs out of steps may have up to 50 meV left. The size correction (after Kumagai and Oba) uses a static permittivity of 8.6 to 19.3 by axis.", "Only the nearest neighbours are listed, so longer bonds may be left out."], "caution": "Some of these results are doubtful; see the notes after them.", "structure": {"cell": {"a": 13.063, "b": 3.724, "c": 10.424, "beta": 91.78}, "sites": [["In", "4i", 0.0912, 0, 0.4362], ["Si", "4i", 0.403, 0, 0.2054], ["Se", "4i", 0.1432, 0, 0.9197], ["Se", "4i", 0.3118, 0, 0.3888], ["Se", "4i", 0.4239, 0, 0.7574]], "relaxed_in": "r²SCAN+rVV10", "starting_structure": "a calculated one from the Alexandria database"}, "values": {"stable_charges": null, "transition_levels": null, "formation_energy_with_fermi_level_at_valence_band_top_eV": null, "formation_energy_with_fermi_level_in_mid_gap_eV": null}, "ground_state": {"method": "r²SCAN+rVV10", "program": "our DFT code", "energy_above_hull_meV_per_atom": 112, "magnetic_order": "none"}, "notes_on_the_results": {"notes": ["The band edges are HSE06's, by our DFT code, 1.3 eV apart. Aligned by the mean electrostatic potential, HSE06's valence-band top lies 0.16 eV below r²SCAN+rVV10's, and its conduction-band bottom 0.20 eV above r²SCAN+rVV10's, whose gap is 0.90 eV with the supercell's settings. Unless it is said below, a deep level stays put while those edges move, so its depth changes by that edge's shift.", "The defect's levels aren't settled, since at a charge of +3 the whole cell rearranged. Started from the same rearrangement, the perfect supercell gains nothing that matters in PBEsol, so the rearrangement is the defect's own, and reaches too far for this cell.", "The study goes on without counting those runs of the defect, so none of the numbers below is settled. As the Fermi level rises through the gap, the defect's charge goes from +1 to −1. (+1/−1) lies 0.25 eV above the valence-band top and 1.01 eV below the conduction-band bottom. It takes more than one electron at once (negative U), and there the charge 0 lies 0.20 eV higher by a hydrogen-like estimate.", "At a charge of +1, one In atom nearby moves 1.4 Å, to lie between two empty sites, and then has 6 Se at 2.72 to 3.20 Å, while one other In atom moves 0.8 Å. At a charge of −1, one Se atom nearby moves 1.1 Å towards the site, and then has 1 Si at 2.31 Å and 1 In at 2.77 Å.", "Formation energy, not settled: 0.53 eV with the Fermi level in mid-gap (0.66 eV at the valence-band top and −0.09 eV at the conduction-band bottom), under the conditions of growth that favour the defect most, with a chemical potential, counted from the element at 0 K, of −0.58 eV for In, in equilibrium with solid InSe from the Materials Project and solid In₂Se₃ from the Materials Project. Under the conditions that favour it least, it costs 0.03 eV more. Where the energy is below zero, the defect would form until it had moved the Fermi level. These energies put the crystal 59 meV per atom above its competing phases of other formulas, so it is taken as level with them, which narrows the chemical potentials' range or fixes them.", "At a charge of +3 at least one starting structure didn't settle, or rearranged the whole cell, and is left out.", "These further numbers aren't settled. Another state at a charge of +3 isn't counted, since the whole cell rearranged. If it is counted, then by r²SCAN+rVV10's own states, at +3, +2, +1, 0 and −1, (+3/+1) lies 0.00 eV above the valence-band top.", "The remaining notes are on the crystal's structure and ground state.", "The crystal lies 112 meV per atom above another structure of this formula, one built by analogy with a form of InSiTe₃, in space group P-31m.", "At its size, the gap in r²SCAN+rVV10 is typically 20 to 40% too narrow, by our tests, and can be under half the real one."], "on_the_method": {"known_error": "This sort of defect wasn't checked systematically, but donors' levels deeper than 0.1 eV were 0.4 eV from measured ones on average, and anion vacancies' 0.6 eV; formation energies were 0.5 eV off for Schottky and Frenkel pairs, nearly all in halides, and a like calculation of neutral oxygen vacancies was 0.8 eV off."}}, "run_times": {"this_property": ["Our DFT code, r²SCAN single point, 2 runs (10 atoms): 14 s (40 k-points) and 23 s (160 k-points) on 4 vCPUs (AMD EPYC).", "Our DFT code, r²SCAN single point with band energies (10 atoms, 40 k-points, bands at 100 k-points): 13 s on 16 vCPUs (AMD EPYC).", "Our DFT code, r²SCAN single point with band energies, 2 runs (10 atoms, 40 k-points): 21 s (bands at 54 k-points) and 25 s (bands at 50 k-points) on 4 vCPUs (AMD EPYC).", "Our DFT code, HSE06 single point with band energies (10 atoms, 80 k-points, bands at 4 k-points): 3.2 min on 16 vCPUs (AMD EPYC).", "Our DFT code, r²SCAN single point with band energies (10 atoms, 96 k-points, bands at 4 k-points): 28 s on 4 vCPUs (Intel Xeon).", "Our DFT code, r²SCAN DFPT Γ-point phonons, permittivity and Born charges with their ground state (10 atoms, 96 k-points, further k-points of its own for the field's response): 44 s on 16 vCPUs (AMD EPYC).", "pydefect, finite-size charge corrections, 27 runs: 2 to 3 s each on 4 vCPUs, summing to 57 s.", "Its runs, timed or not, include those on the perfect crystal, and any on an element, but not those behind its hull of competing phases."]}}